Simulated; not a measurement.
{"step": "OH* → H* + O*", "covered_by": "O*, 18 in the cell, or 14.5 a nm²", "face": "tetragonal WSi₂(112)", "about": "Part of a network of reactions for the thermal atomic layer deposition of WSi2 on itself. The slab was cut from the crystal at rev-vdW-DF2's lattice (a = 3.226, c = 7.858 Å), and is 8.4 Å thick, with its lowest 57% of atoms held and Si outermost. In rev-vdW-DF2 it had the lowest surface energy of 19 endings of 9 low-index faces that aren't polar, each in its smallest cell, at chemical potentials midway between those of the film's equilibria with its two neighbouring solids. In rev-vdW-DF2's tests of this slab with Cl, CO and an adatom, a finer k-mesh than the energies' moved an energy of adsorption by up to 0.005 eV (0.3%), a wider cell (where the site was the same) by 0.04 eV (2.4%), and more held layers by 0.09 eV (5.5%), where the percentages are of those energies' mean size. Its outer atoms shift off their symmetric places, in patterns that lie within 0.02 eV a cell of one another. The film is taken to be this form of the crystal, though it may grow in another, or be amorphous.", "method": "Plane-wave PAW DFT in our DFT code. rev-vdW-DF2 made the structures and vibrations, from starts that learned potentials proposed, and r²SCAN+rVV10, optB88-vdW and RPBE are single points on those structures. optB88-vdW is close kin to rev-vdW-DF2, so their agreement shows little. RPBE has no dispersion, so it binds large fragments too weakly, to the slab and to each other. A star marks what is adsorbed. Energies are electronic, with no zero-point energy unless they say so. PET-MAD ran with D3 dispersion. The slab is W24Si60, with its lowest 48 atoms held, in a cell of 1.24 nm² by 22.5 Å, with a dipole correction. Its k-mesh is 2×2 shifted for structures and 3×3 for energies, which are extrapolated from a Gaussian smearing of 0.2 eV. Each energy had a search for lower electronic states. rev-vdW-DF2's also tested for a magnet, and the other methods have spin only where it found one. In a bond or a structure the slab's atoms are marked (s) and the layer's (l), and z is from the slab's highest atom under the layer alone. Atoms count as bonded within 1.22 times the sum of their covalent radii plus 0.1 Å, and hollows of different stacking aren't told apart. Wavenumbers are with the slab held still, so by the reduced mass the stretch of a bond to one of its atoms is too low, by up to about half where that atom is much the lighter. The layer is held still too, so the stretch of a heavy atom's bond to one of its light atoms can be several times too low. The layer's copies are spectators, and whatever the equation names is added to them. Every structure has that same count, which stay whole on the slab but are arranged anew, and its energy is taken against the layer alone, as its own search arranged it, which needn't be the lowest way. What is added can squeeze the spectators into the rest of a small cell, which can cost more than on a wide face at this coverage. Only a metal atom that is added, bare or in a complex, may bond to spectators, and not if one of its ligands is their like. Any other bond to one counts as another species, and so as another step. Whether such a layer would form, or last at a process's temperature, isn't tested here. Each reactant and product is at its lowest found, in a cell of its own with the whole layer.", "the_layer_alone_in_rev-vdW-DF2": {"copies_by_their_bonds": {"O to 2 Si": 12, "O to 1 Si and 1 W": 3, "O to 2 Si and 1 W": 3}, "copies_under_a_slab_atom": 3, "it_rebuilds_the_face": "It moves atoms of the slab by up to about 1.5 Å."}, "search": "The learned potential PET-MAD began 18 scans and 40 guesses with the bonds half made, tried tops in 64 further arrangements of the spectators, and refined the lowest. DFT tried 1 of its lowest paths, and a lower one may exist. Moves between sites, of the spectators too, are taken to be faster than the step.", "known_errors": ["Against 15 barriers of small molecules on Ru, Rh, Ir and NiAl, derived from measurements (three are those of functionals that match molecular beams, one of them RPBE), the mean absolute error was 0.41 eV (46% of the mean size) in rev-vdW-DF2, 0.50 (55%) in r²SCAN+rVV10, 0.35 (39%) in optB88-vdW and 0.16 (18%) in RPBE. On average rev-vdW-DF2 put the 7 from the gas 0.56 eV (77%) too low, the 5 splittings on the surface 0.29 eV (31%) too low and the 3 recombinations 0.28 eV (22%) too high. In rev-vdW-DF2, 29 differences between them of over 0.2 eV (0.87 on average) were 58% off, and 86% had the right sign. So rev-vdW-DF2 missed our pass mark (0.2 eV and 25%, with differences under 50% off and 85% right in sign). RPBE met it. Trends between faces are barely tested. No measured case had a halogen, a precursor or a large ligand, or was on Mo or a silicide.", "That check is of clean faces. Among spectators only two values were checked, water's binding among O on Ru and CO's barrier to burning among O on Rh (with 0.44 of a layer, against the measured 0.5), and the mean absolute error was 0.18 eV (20% of the mean size) in rev-vdW-DF2, 0.33 (37%) in r²SCAN+rVV10, 0.18 (21%) in optB88-vdW and 0.27 (30%) in RPBE. These are too few for a pass.", "A lower arrangement may exist. A fragment that is no step's reactant has seldom had such a start.", "Of 161 random states and tops on covered faces, a search twice as long from another seed found one lower by over 0.1 eV for 29 (18%), by 1.12 eV at most, and only a higher one for 25. It found one for 1 of the 2 that had none.", "In 14 random cases with no spin in the narrower cells, VASP's r²SCAN+rVV10 gave the saddles' heights over their two ends within 0.008 eV of this program's on average (1.0% of their mean size), and 0.04 eV at worst."], "outcome": "The top is a saddle that was converged on DFT's forces, with a negative curvature along its mode. DFT relaxations from its two sides gave the structures before and after it. Those could stop at 0.05 eV/Å, so either may be a shelf and no true minimum.", "top_above_the_reactants_eV": {"covered": {"rev-vdW-DF2": 2.02, "r²SCAN+rVV10": 2.04, "optB88-vdW": 2.11, "RPBE": 2.25, "range": "0.23 eV, 11% of their mean size (0.09 eV without RPBE)"}, "clean": {"rev-vdW-DF2": 1.43, "r²SCAN+rVV10": 1.56, "optB88-vdW": 1.44, "RPBE": 1.67}}, "top_above_the_products_eV": {"covered": {"rev-vdW-DF2": 2.02, "r²SCAN+rVV10": 2.27, "optB88-vdW": 2.06, "RPBE": 2.1, "range": "0.25 eV, 12% of their mean size (0.25 eV without RPBE)"}, "clean": {"rev-vdW-DF2": 1.55, "r²SCAN+rVV10": 1.77, "optB88-vdW": 1.63, "RPBE": 1.6}}, "reaction_energy_eV": {"covered": {"rev-vdW-DF2": 0.0, "r²SCAN+rVV10": -0.23, "optB88-vdW": 0.05, "RPBE": 0.15, "range": "0.38 eV, 353% of their mean size (0.28 eV without RPBE)", "signs": "differ"}, "clean": {"rev-vdW-DF2": -0.13, "r²SCAN+rVV10": -0.21, "optB88-vdW": -0.19, "RPBE": 0.07}}, "rise_of_the_top_from_the_clean_face_eV": {"rev-vdW-DF2": 0.18, "r²SCAN+rVV10": 0.12, "optB88-vdW": 0.17, "RPBE": 0.36, "range": "0.24 eV, 116% of their mean size (0.06 eV without RPBE)", "signs": "agree"}, "rates": {"about": "By transition-state theory, at kT/h over the highest in free energy of the top and the two sides, with no tunnelling, diffusion or count of equivalent paths. Where two fragments meet, a constant is per site, and is to be multiplied by both coverages. The adsorbate's atoms vibrate harmonically on a rigid slab, with imaginary modes and those under 50 cm⁻¹ raised to that, which understates the entropy of what is loosely bound. They leave out the layer's own vibrations and the entropy of its arrangements.", "°C": [200, 300, 400], "forward": {"rev-vdW-DF2_zero_point_change_to_the_top_eV": -0.16, "rev-vdW-DF2_prefactor_over_the_top_at_300_°C_per_s": "3.1e+12", "log10_rate_constant_per_s": {"rev-vdW-DF2": [-7.3, -3.8, -1.4], "r²SCAN+rVV10": [-7.5, -4.0, -1.5], "optB88-vdW": [-8.2, -4.6, -2.1], "RPBE": [-9.8, -5.9, -3.1], "range": [2.5, 2.1, 1.7], "range_without_RPBE": [0.9, 0.8, 0.7]}}, "backward": {"rev-vdW-DF2_zero_point_change_to_the_top_eV": -0.07, "rev-vdW-DF2_prefactor_over_the_top_at_300_°C_per_s": "7.8e+12", "log10_rate_constant_per_s": {"rev-vdW-DF2": [-7.9, -4.2, -1.6], "r²SCAN+rVV10": [-10.6, -6.4, -3.5], "optB88-vdW": [-8.3, -4.6, -2.0], "RPBE": [-8.8, -5.0, -2.3], "range": [2.7, 2.2, 1.9], "range_without_RPBE": [2.7, 2.2, 1.9]}}}, "in_rev-vdW-DF2": {"apart": {"OH*": "O to 1 Si", "H*": "H to 1 W", "O*": "O to 2 Si"}, "along_the_path": {"before": {"eV_against_the_top_on_the_structures_mesh": -0.99, "parting_O1–H2_Å": 0.98, "bonded": "O to 1 Si and 1 W"}, "top": {"eV_against_the_top_on_the_structures_mesh": 0.0, "parting_O1–H2_Å": 1.34, "bonded": "O to 1 Si and 1 W; H to 1 Si and 1 W"}, "after": {"eV_against_the_top_on_the_structures_mesh": -1.05, "parting_O1–H2_Å": 2.52, "bonded": "O to 1 Si and 1 W; H to 1 Si and 1 W"}}, "at_the_top": {"bonds_to_the_slab_Å": {"O1–Si(s)": [1.64], "O1–W(s)": [2.24], "H2–Si(s)": [1.79], "H2–W(s)": [1.98]}, "bader_charge_e": -1.33, "bader_charges_e": {"O1": -1.34, "H2": 0.02}, "work_function_eV": {"the_layer_alone": 6.18, "with_it": 6.28}, "wavenumbers_cm-1": "1143i 339 360 704 750 1183", "to_the_nearest_spectators_Å": ["O1–O(l) 2.68", "O1–O(l) 2.69", "O1–O(l) 3.03"], "structure_Å": "O1 0.00 0.00 -0.07; H2 0.87 -0.48 -0.96; W(s) 0.44 1.19 -1.91; Si(s) -1.24 -1.06 0.05; Si(s) 1.53 -1.16 -2.48; O(l) -0.65 -2.54 0.48; O(l) -2.36 -0.49 1.12; O(l) 0.81 2.70 1.04"}}, "doubts": ["Some of these results are doubtful; see the notes after them."], "notes_on_the_results": {"doubts": ["OH*, with the layer, moves an atom of the slab by about 1.62 Å, so it doesn't simply lie on the face as that was cut.", "H*, with the layer, moves an atom of the slab by about 1.62 Å, so it doesn't simply lie on the face as that was cut.", "O*, with the layer, moves an atom of the slab by about 1.99 Å, so it doesn't simply lie on the face as that was cut.", "O* on the clean face moves distant atoms of the slab by up to 0.49 Å, so its energy may include a change of the face itself.", "The top, with the layer, moves an atom of the slab by about 1.66 Å, so it doesn't simply lie on the face as that was cut.", "The clean face's top moves distant atoms of the slab by up to 0.44 Å, so its energy may include a change of the face itself."]}, "run_times": ["a search for a fragment's layers with the learned potential PET-MAD (113 atoms): 4,256 s on 16 vCPUs (AMD EPYC).", "anneals by molecular dynamics, and relaxations with a learned potential, and not DFT (102 atoms): 132 s on one shared H100.", "relaxations with a learned potential, and not DFT (102 atoms): 3 s on one shared H100.", "rev-vdW-DF2 relaxation of a slab in our DFT code, 4 runs (102 atoms): 67 to 135 s each on 16 vCPUs (AMD EPYC).", "rev-vdW-DF2 single point on a slab in our DFT code, with a search for lower electronic states, 6 runs (102 to 104 atoms): 21 to 667 s each on 16 vCPUs (AMD EPYC, Intel Xeon).", "a search for a fragment's poses with the learned potential PET-MAD (86 atoms): 155 s on 16 vCPUs (AMD EPYC).", "a search for a step's saddles with the learned potential PET-MAD, 2 runs (86 to 104 atoms): 654 to 2,065 s each on 16 vCPUs (AMD EPYC, Intel Xeon).", "a search for a fragment's poses among spectators with the learned potential PET-MAD (104 atoms): 1,040 s on 16 vCPUs (AMD EPYC).", "rev-vdW-DF2 search for a saddle and its ends in our DFT code, with the learned potential PET-MAD choosing the steps (104 atoms): 394 s on 16 vCPUs (AMD EPYC).", "r²SCAN+rVV10 single point on a slab in our DFT code, with a search for lower electronic states, 3 runs (102 to 104 atoms): 98 to 234 s each on 16 vCPUs (AMD EPYC, Intel Xeon).", "optB88-vdW single point on a slab in our DFT code, with a search for lower electronic states, 3 runs (102 to 104 atoms): 71 to 103 s each on 16 vCPUs (Intel Xeon).", "RPBE single point on a slab in our DFT code, with a search for lower electronic states, 3 runs (102 to 104 atoms): 43 to 95 s each on 16 vCPUs (Intel Xeon).", "rev-vdW-DF2 force constants of an adsorbate by finite differences in our DFT code (104 atoms): 189 s on 16 vCPUs (Intel Xeon)."]}